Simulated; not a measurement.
{"formula": "KMgAsO4·6H2O", "space_group": "Pmn2_1", "property": "electric field gradients and quadrupole couplings", "method": {"name": "r²SCAN+rVV10", "program": "dft", "known_error": "In our tests on 74 crystals, 83 quadrupole couplings of various elements lay typically 10% from the measured ones, and within 25% four times in five, though small ones can be far off."}, "notes": ["The gradients are for atoms at rest. Vzz is the tensor's principal value of largest size. A coupling is the size of eQVzz/h, for the isotope's tabulated quadrupole moment Q (Stone, IAEA, INDC(NDS)-0833, 2021). A site's number counts its element's sites in the structure's order.", "Our tests had no ²H. Where water or a CH₃, NH₃ or NH₄ group turns, a measured coupling is an average, and can be far smaller.", "The remaining notes are on the crystal's structure and ground state.", "The gap in r²SCAN+rVV10 is typically 20 to 30% too narrow, by our tests."], "structure": {"cell": {"a": 7.19, "b": 6.21, "c": 10.773}, "sites": [["K", "2a", 0, 0.0976, -0.0052], ["Mg", "2a", 0, 0.1382, 0.3254], ["H", "4b", 0.1016, 0.7937, 0.4681], ["H", "4b", 0.1113, 0.4905, 0.1968], ["H", "4b", 0.1812, 0.8937, 0.6961], ["H", "4b", 0.1846, 0.6647, 0.9147], ["H", "4b", 0.1899, 0.2905, 0.5293], ["H", "4b", 0.2446, 0.865, 0.2054], ["As", "2a", 0, 0.501, 0.7235], ["O", "2a", 0, 0.3975, 0.2067], ["O", "2a", 0, 0.505, 0.8803], ["O", "2a", 0, 0.7542, 0.6654], ["O", "2a", 0, 0.8305, 0.4134], ["O", "4b", 0.1928, 0.3741, 0.6712], ["O", "4b", 0.2042, 0.0182, 0.2107], ["O", "4b", 0.2138, 0.2377, 0.4431]], "relaxed_in": "r²SCAN+rVV10", "starting_structure": "a calculated one from the Materials Project"}, "values": {"sites": {"K": {"Vzz_1e21_V_per_m2": 1.85, "asymmetry": 0.67, "isotope": "39K", "quadrupole_coupling_size_MHz": 2.7, "highest_NQR_line_MHz": 1.45}, "Mg": {"Vzz_1e21_V_per_m2": 0.52, "asymmetry": 0.56, "isotope": "25Mg", "quadrupole_coupling_size_MHz": 2.48, "highest_NQR_line_MHz": 0.705}, "H1": {"Vzz_1e21_V_per_m2": 4.31, "asymmetry": 0.12, "isotope": "2H", "quadrupole_coupling_size_MHz": 0.298, "highest_NQR_line_MHz": 0.232}, "H2": {"Vzz_1e21_V_per_m2": 2.92, "asymmetry": 0.16, "isotope": "2H", "quadrupole_coupling_size_MHz": 0.202, "highest_NQR_line_MHz": 0.159}, "H3": {"Vzz_1e21_V_per_m2": 2.59, "asymmetry": 0.15, "isotope": "2H", "quadrupole_coupling_size_MHz": 0.179, "highest_NQR_line_MHz": 0.141}, "H4": {"Vzz_1e21_V_per_m2": 2.79, "asymmetry": 0.14, "isotope": "2H", "quadrupole_coupling_size_MHz": 0.193, "highest_NQR_line_MHz": 0.152}, "H5": {"Vzz_1e21_V_per_m2": 2.68, "asymmetry": 0.13, "isotope": "2H", "quadrupole_coupling_size_MHz": 0.185, "highest_NQR_line_MHz": 0.145}, "H6": {"Vzz_1e21_V_per_m2": 2.76, "asymmetry": 0.12, "isotope": "2H", "quadrupole_coupling_size_MHz": 0.19, "highest_NQR_line_MHz": 0.148}, "As": {"Vzz_1e21_V_per_m2": -1.48, "asymmetry": 0.38, "Vzz_axis": "towards a neighbouring O", "isotope": "75As", "quadrupole_coupling_size_MHz": 11.1, "highest_NQR_line_MHz": 5.69}, "O1": {"Vzz_1e21_V_per_m2": -12.2, "asymmetry": 0.78, "isotope": "17O", "quadrupole_coupling_size_MHz": 7.53, "highest_NQR_line_MHz": 2.06}, "O2": {"Vzz_1e21_V_per_m2": 11.8, "asymmetry": 0.07, "isotope": "17O", "quadrupole_coupling_size_MHz": 7.33, "highest_NQR_line_MHz": 2.2}, "O3": {"Vzz_1e21_V_per_m2": 11.8, "asymmetry": 0.17, "isotope": "17O", "quadrupole_coupling_size_MHz": 7.31, "highest_NQR_line_MHz": 2.18}, "O4": {"Vzz_1e21_V_per_m2": -16.0, "asymmetry": 0.71, "isotope": "17O", "quadrupole_coupling_size_MHz": 9.9, "highest_NQR_line_MHz": 2.75}, "O5": {"Vzz_1e21_V_per_m2": 11.9, "asymmetry": 0.09, "isotope": "17O", "quadrupole_coupling_size_MHz": 7.35, "highest_NQR_line_MHz": 2.2}, "O6": {"Vzz_1e21_V_per_m2": -11.4, "asymmetry": 0.79, "isotope": "17O", "quadrupole_coupling_size_MHz": 7.04, "highest_NQR_line_MHz": 1.93}, "O7": {"Vzz_1e21_V_per_m2": -11.6, "asymmetry": 0.74, "isotope": "17O", "quadrupole_coupling_size_MHz": 7.19, "highest_NQR_line_MHz": 1.99}}}, "ground_state": {"method": "r²SCAN+rVV10", "program": "dft", "energy_above_hull_meV_per_atom": 22, "magnetic_order": "none"}, "notes_on_the_results": {"notes": ["By Löwdin's projections, As's p orbital along the axis of Vzz holds 0.68 electrons, and the two across it 0.68 each on average. These counts move charge from anions to cations, so they compare only between sites with like neighbours, and to about 0.03 electron. In our tests an imbalance of under 0.2 electron followed the gradient poorly."]}, "run_times": {"this_property": ["r²SCAN+rVV10 single point with electric field gradients (50 atoms, 90 k-points): 23 s on 16 vCPUs (AMD EPYC).", "r²SCAN+rVV10 single point (50 atoms, 90 k-points): 34 s on 16 vCPUs (AMD EPYC).", "Together these used 15 vCPU-minutes."]}}